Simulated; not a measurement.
{"material": "amorphous SiO₂/largely crystalline HfO₂ with an oxide layer of 50% Ra and 50% Zr", "family": "dipole layers between amorphous silica and largely crystalline hafnia", "design": {"dopant": "Zr", "codopant": "Ra", "share": 50}, "added_cations_1e14_per_cm2": {"Ra": 3.63, "Zr": 3.63}, "method": "Learned potentials made this structure. NEP89 quenched the two films, and PET-MAD relaxed them, and then, with every mass set to 25 u, melted the middle of the stack at 5000 K, held it at 3200 K for 4.5 ps, cooled it to 1400 K in 9 ps and then to 100 K, and relaxed it. r²SCAN at 500 eV (PAW, Γ point, dipole correction) then relaxed it for up to 12 steps, towards 0.12 eV/Å. Atoms tagged 0 stayed where the potentials put them, and those tagged 2 moved as one body. The undoped stacks' and crystalline oxides' values were calculated beforehand in the DFT code, with the same PAW files. A threshold shift is the vacuum step of a blank, which is the same stack with a layer of HfO₂, less this stack's.", "check_against_measurements": "This method missed its check: for six elements, differences between mean shifts were 0.32 V off, where 0.25 was allowed and predicting no change gives 0.44. That supports a large change's direction, and not its size. The other quantities are unchecked. No measured shift was compared for Ra. No measured shift was compared for Zr.", "limits": "There is no silicon channel, gate metal or fixed charge, and the layer was put at the interface by hand. The potentials have no explicit long-range electrostatics. PET-MAD's energies favour large dipoles more than r²SCAN's do, so it probably exaggerates differences between layers. The slab's free faces can set its gap. The melt's height is fixed by an assumed volume for each oxide, which the added thickness mostly repeats.", "note": "This is one small glass. Its step scatters from glass to glass by 0.6 to 1.2 V, depending on the layer, so only the mean of many is a prediction. A state's shares are as the DFT code divides it among the atoms, and another division would give other shares.", "zero_of_the_shifts": "The blank only adds HfO₂ to HfO₂, which should shift nothing, yet its vacuum step lies 0.26 ± 0.05 V from that of the stack with no layer, for an unknown cause. So the zero of these shifts is unsure by about that much, and those from the blank were mostly more negative than the measured ones.", "threshold_shift_of_all_cells_V": {"mean": -0.737, "standard_error": 0.071, "cells": 128, "mean_from_the_stack_with_no_layer": -0.472}, "r2SCAN": {"vacuum_step_hafnia_less_silica_eV": -1.079, "slab_gap_eV": 3.871, "highest_filled_state_shares": {"O": 0.93, "Si": 0.04, "Hf": 0.0, "Ra": 0.03, "Zr": 0.0}, "lowest_empty_state_shares": {"O": 0.42, "Si": 0.0, "Hf": 0.51, "Ra": 0.02, "Zr": 0.05}, "threshold_shift_V": -0.548, "largest_force_left_eV_per_angstrom": 0.126, "dopants": {"Ra": {"effective_coordination_number": 5.67, "oxygen_bond_angstrom": 2.723, "share_of_its_oxygens_on_Si": 0.22, "share_of_its_oxygens_on_Hf": 0.87}, "Zr": {"effective_coordination_number": 5.14, "oxygen_bond_angstrom": 2.066, "share_of_its_oxygens_on_Si": 0.31, "share_of_its_oxygens_on_Hf": 0.62}}, "Si_O_Si_bridges": 45, "oxygens_on_one_Si": 7, "O_O_bonds": 0}, "structure_from_the_learned_potentials": {"cell_angstrom": [10.5, 10.5, 30.0], "elements": "O O O Si O Si Si Si O O O O O O Si O Si Si O O O O O O Si O Si O O Si Si Si O Si O O O Si Si O O O O O O O O Si O O O Si O Si O O O O O O Si O Si O Si O Si O Si O Si O O O O O O O Hf O O O O O O Hf Hf Hf O Hf O Hf O O Hf O O O O O O O O O O Hf O O Hf O O O O Hf O Hf Hf O O O O Hf O Hf O O Hf O O O Hf Hf O O Hf Hf Hf Hf O Hf Hf O O Hf O O Ra Zr O Ra O Zr O O Ra O O Zr Zr O Ra O O O", "tags": "10100011111111100111100011000101010111110011101110101110000000100111000011211211212212221111122212121121122211221111222221211221111121222221222111111111111111111111", "positions_angstrom": [[6.692, 7.624, 11.473], [4.009, 0.845, 6.003], [1.185, 0.158, 12.044], [4.506, 9.771, 6.118], [3.148, 3.468, 6.47], [2.521, 4.906, 7.067], [3.566, 5.11, 10.059], [8.819, 1.865, 10.012], [3.023, 8.838, 11.249], [9.759, 4.849, 11.103], [9.389, 1.151, 12.924], [1.443, 7.718, 12.948], [0.619, 5.451, 13.212], [8.77, 6.689, 12.566], [6.392, 0.572, 10.918], [4.399, 2.02, 8.363], [7.486, 9.611, 6.31], [4.079, 2.097, 9.969], [3.568, 0.184, 13.12], [3.136, 0.891, 10.49], [6.593, 0.444, 12.53], [7.993, 0.663, 6.168], [10.472, 0.589, 6.553], [8.596, 8.468, 5.895], [8.241, 8.04, 11.795], [7.557, 5.783, 9.93], [9.773, 7.464, 6.451], [3.448, 8.718, 5.407], [9.188, 4.302, 8.58], [2.834, 10.398, 11.756], [3.411, 1.947, 7.066], [8.586, 4.574, 10.017], [0.634, 7.739, 5.562], [0.287, 1.511, 12.128], [2.069, 1.305, 7.724], [1.977, 3.43, 15.88], [8.785, 4.387, 13.72], [2.006, 7.586, 11.396], [9.614, 5.275, 12.642], [7.961, 0.605, 10.493], [2.666, 6.396, 6.359], [0.243, 10.16, 8.948], [8.977, 8.504, 10.414], [3.398, 3.523, 10.423], [1.126, 2.6, 13.021], [9.349, 5.873, 6.378], [5.77, 9.855, 10.054], [0.863, 7.191, 14.424], [0.866, 7.833, 10.294], [8.902, 1.745, 8.446], [5.526, 1.903, 10.672], [9.834, 4.478, 7.092], [5.06, 5.501, 10.583], [8.045, 0.262, 13.254], [10.3, 1.985, 10.667], [1.863, 9.152, 7.247], [10.144, 7.732, 8.028], [6.03, 9.548, 5.537], [9.42, 3.087, 6.287], [0.948, 4.583, 7.241], [9.185, 1.55, 6.846], [3.348, 5.159, 8.424], [6.212, 6.581, 10.305], [7.209, 9.273, 7.872], [2.166, 7.961, 6.133], [7.76, 0.822, 14.76], [10.286, 8.61, 9.403], [7.946, 3.164, 10.458], [1.078, 0.036, 7.608], [4.611, 9.432, 7.716], [5.838, 8.989, 8.67], [5.655, 7.423, 9.059], [4.07, 1.274, 16.242], [8.404, 6.891, 19.736], [1.767, 4.127, 24.541], [10.339, 7.471, 17.692], [5.88, 4.035, 20.993], [4.206, 0.618, 24.591], [8.41, 2.751, 15.414], [0.47, 4.09, 21.021], [1.802, 2.38, 22.584], [3.138, 1.074, 20.419], [1.766, 0.627, 24.537], [7.019, 7.622, 24.541], [0.728, 0.466, 20.928], [5.644, 4.121, 23.067], [0.395, 4.124, 23.065], [8.312, 5.87, 24.165], [7.82, 4.505, 19.052], [1.401, 2.363, 20.326], [1.82, 9.192, 18.638], [1.582, 5.798, 20.404], [7.259, 10.034, 18.937], [4.209, 4.12, 24.592], [5.643, 0.619, 23.068], [9.456, 0.623, 24.593], [5.705, 0.874, 20.971], [1.804, 9.372, 22.583], [6.043, 6.906, 14.694], [9.459, 4.122, 24.591], [1.23, 8.509, 15.415], [5.833, 7.567, 20.859], [9.775, 2.375, 22.775], [2.617, 6.116, 10.959], [9.35, 4.386, 16.59], [8.31, 9.37, 24.167], [9.78, 9.375, 22.778], [4.527, 2.37, 22.778], [1.736, 7.748, 17.225], [2.484, 6.315, 18.562], [7.054, 5.872, 22.582], [9.778, 5.872, 22.772], [4.574, 4.713, 16.594], [4.47, 2.66, 20.416], [0.5, 7.402, 20.91], [9.226, 5.886, 18.145], [8.309, 2.372, 24.168], [4.528, 9.369, 22.775], [7.055, 9.366, 22.584], [7.018, 4.124, 24.538], [1.768, 7.621, 24.535], [3.641, 2.913, 17.081], [1.804, 5.869, 22.579], [0.387, 3.224, 17.396], [10.335, 2.136, 18.977], [4.529, 5.87, 22.775], [0.392, 0.626, 23.068], [7.556, 6.286, 16.938], [4.443, 9.341, 19.344], [2.974, 3.916, 20.485], [2.512, 9.597, 20.502], [4.209, 7.277, 19.016], [9.46, 7.62, 24.588], [7.352, 2.461, 17.074], [0.395, 7.621, 23.063], [5.647, 7.619, 23.068], [3.059, 5.869, 24.163], [3.058, 2.371, 24.166], [4.208, 7.619, 24.592], [6.884, 5.824, 20.428], [3.06, 9.368, 24.165], [7.052, 2.37, 22.585], [7.015, 0.621, 24.538], [6.121, 9.544, 20.376], [0.393, 4.911, 18.672], [3.907, 7.663, 16.885], [9.675, 9.194, 19.516], [6.519, 4.351, 17.409], [10.131, 1.974, 16.002], [1.872, 0.467, 14.947], [8.379, 9.181, 12.964], [7.899, 6.052, 14.962], [5.128, 2.929, 18.531], [9.817, 6.892, 14.869], [6.044, 10.15, 16.426], [6.929, 4.298, 15.379], [2.183, 2.562, 18.341], [1.97, 4.22, 14.015], [4.298, 6.184, 15.299], [5.57, 5.843, 18.876], [8.065, 2.173, 20.087], [3.774, 4.87, 13.843], [3.091, 7.564, 20.664], [2.001, 6.214, 15.234]]}, "structure_after_r2SCAN": {"cell_angstrom": [10.5, 10.5, 30.0], "elements": "O O O Si O Si Si Si O O O O O O Si O Si Si O O O O O O Si O Si O O Si Si Si O Si O O O Si Si O O O O O O O O Si O O O Si O Si O O O O O O Si O Si O Si O Si O Si O Si O O O O O O O Hf O O O O O O Hf Hf Hf O Hf O Hf O O Hf O O O O O O O O O O Hf O O Hf O O O O Hf O Hf Hf O O O O Hf O Hf O O Hf O O O Hf Hf O O Hf Hf Hf Hf O Hf Hf O O Hf O O Ra Zr O Ra O Zr O O Ra O O Zr Zr O Ra O O O", "tags": "10100011111111100111100011000101010111110011101110101110000000100111000011211211212212221111122212121121122211221111222221211221111121222221222111111111111111111111", "positions_angstrom": [[6.765, 7.498, 11.492], [4.009, 0.845, 6.003], [1.092, 0.005, 11.979], [4.506, 9.771, 6.118], [3.148, 3.468, 6.47], [2.521, 4.906, 7.067], [3.576, 5.074, 10.047], [8.74, 1.844, 10.018], [2.975, 8.801, 11.174], [9.932, 4.755, 10.948], [9.299, 1.014, 13.079], [1.566, 7.536, 12.976], [0.822, 5.241, 13.167], [9.156, 6.692, 12.307], [6.309, 0.507, 10.975], [4.399, 2.02, 8.363], [7.486, 9.611, 6.31], [4.016, 2.057, 9.96], [3.58, 0.262, 12.864], [2.982, 0.865, 10.319], [6.572, 0.287, 12.562], [7.993, 0.663, 6.168], [10.472, 0.589, 6.553], [8.596, 8.468, 5.895], [8.337, 7.926, 11.687], [7.594, 5.764, 9.902], [9.773, 7.464, 6.451], [3.448, 8.718, 5.407], [9.188, 4.302, 8.58], [2.747, 10.378, 11.6], [3.411, 1.947, 7.066], [8.624, 4.556, 10.017], [0.634, 7.739, 5.562], [0.174, 1.335, 12.188], [2.069, 1.305, 7.724], [2.244, 2.846, 15.876], [8.886, 4.296, 13.395], [2.0, 7.527, 11.38], [9.826, 5.218, 12.483], [7.847, 0.612, 10.478], [2.666, 6.396, 6.359], [0.243, 10.16, 8.948], [8.911, 8.537, 10.286], [3.373, 3.496, 10.406], [1.037, 2.369, 13.08], [9.349, 5.873, 6.378], [5.719, 9.803, 10.071], [1.025, 6.732, 14.371], [0.799, 7.802, 10.339], [8.902, 1.745, 8.446], [5.409, 1.818, 10.751], [9.834, 4.478, 7.092], [5.08, 5.456, 10.545], [7.995, -0.003, 13.281], [10.178, 1.866, 10.757], [1.863, 9.152, 7.247], [10.144, 7.732, 8.028], [6.03, 9.548, 5.537], [9.42, 3.087, 6.287], [0.948, 4.583, 7.241], [9.185, 1.55, 6.846], [3.348, 5.159, 8.424], [6.234, 6.538, 10.278], [7.209, 9.273, 7.872], [2.166, 7.961, 6.133], [7.769, 0.207, 14.857], [10.281, 8.612, 9.396], [7.916, 3.177, 10.45], [1.078, 0.036, 7.608], [4.611, 9.432, 7.716], [5.838, 8.989, 8.67], [5.655, 7.423, 9.059], [4.271, 0.582, 16.151], [8.75, 6.083, 19.747], [2.194, 3.231, 24.513], [10.67, 6.677, 17.66], [6.292, 3.144, 20.961], [4.633, -0.278, 24.563], [8.719, 1.918, 15.56], [0.887, 3.208, 21.0], [2.229, 1.484, 22.556], [3.555, 0.211, 20.311], [2.193, -0.269, 24.509], [7.445, 6.725, 24.514], [1.172, -0.416, 20.912], [6.07, 3.225, 23.04], [0.822, 3.228, 23.037], [8.738, 4.974, 24.137], [8.179, 3.691, 19.027], [1.799, 1.497, 20.287], [2.21, 8.358, 18.626], [1.955, 4.943, 20.353], [7.637, 9.155, 18.949], [4.635, 3.224, 24.564], [6.07, -0.277, 23.04], [9.883, -0.273, 24.565], [6.102, -0.018, 20.946], [2.231, 8.476, 22.555], [6.339, 6.191, 14.683], [9.886, 3.226, 24.563], [1.46, 7.942, 15.479], [6.211, 6.683, 20.87], [10.202, 1.479, 22.747], [2.631, 6.093, 10.902], [9.788, 3.656, 16.515], [8.737, 8.474, 24.139], [10.207, 8.479, 22.75], [4.954, 1.474, 22.75], [2.034, 6.983, 17.16], [2.819, 5.487, 18.468], [7.48, 4.976, 22.554], [10.205, 4.976, 22.744], [4.954, 3.977, 16.463], [4.868, 1.804, 20.341], [0.9, 6.53, 20.892], [9.564, 5.113, 18.149], [8.736, 1.476, 24.14], [4.955, 8.473, 22.747], [7.481, 8.47, 22.556], [7.445, 3.228, 24.51], [2.195, 6.725, 24.507], [3.935, 2.222, 16.986], [2.231, 4.973, 22.551], [0.744, 2.467, 17.42], [10.738, 1.315, 18.987], [4.955, 4.974, 22.747], [0.819, -0.271, 23.04], [7.868, 5.458, 16.993], [4.854, 8.464, 19.296], [3.394, 3.058, 20.482], [2.909, 8.742, 20.456], [4.541, 6.423, 18.929], [9.887, 6.724, 24.56], [7.744, 1.676, 17.213], [0.822, 6.725, 23.035], [6.073, 6.723, 23.04], [3.486, 4.973, 24.136], [3.485, 1.475, 24.138], [4.635, 6.723, 24.564], [7.257, 4.97, 20.406], [3.486, 8.472, 24.138], [7.479, 1.474, 22.557], [7.442, -0.276, 24.51], [6.508, 8.652, 20.366], [0.718, 4.133, 18.712], [4.24, 6.906, 16.83], [10.076, 8.421, 19.524], [6.847, 3.57, 17.417], [10.456, 1.143, 16.111], [2.018, -0.113, 14.82], [8.459, 9.019, 12.871], [8.187, 5.391, 14.983], [5.426, 2.144, 18.437], [9.948, 6.474, 14.825], [6.186, 9.446, 16.636], [7.387, 3.492, 15.392], [2.55, 1.846, 18.314], [2.058, 3.811, 14.079], [4.602, 5.504, 15.249], [5.906, 4.998, 18.865], [8.434, 1.318, 20.054], [3.886, 4.313, 13.783], [3.475, 6.686, 20.595], [2.149, 5.675, 15.209]]}, "run_times": ["melt and quench of 2 cells with the learned potential PET-MAD, 64 runs (164 atoms): 1,951 to 5,797 s each on 4 vCPUs (AMD EPYC, Intel Xeon).", "r²SCAN relaxation, 128 runs (164 atoms): 260 to 1,866 s each on 16 vCPUs (AMD EPYC, Intel Xeon).", "HSE06 single point, 4 runs (164 atoms): 632 to 1,075 s each on 16 vCPUs (AMD EPYC, Intel Xeon)."]}